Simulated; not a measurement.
{"formula": "Sc6Sn2Si", "space_group": "P-62m", "property": "optical response and colour of a metal", "method": {"name": "r²SCAN", "program": "dft", "known_error": "In our tests on 21 metals, its reflectance near 633 nm missed the measured one by 4 percentage points in the median, but by 19 to 28 in copper, TiN and AuAl₂, and in an earlier test by 38 in VN."}, "notes": ["The spectrum is that of independent particles, without local fields or spin–orbit coupling. The free electrons' damping isn't calculated, but taken as 0.1 eV. The transitions between bands are smeared by 0.1 eV, and their lifetimes, which would smooth peaks and dips, are left out.", "A reflectance is a flat surface's at normal incidence, and the colour is that of its mirror reflection in daylight. They and ε are means over polarisations. The film is free-standing and has that mean ε, and the sunlight is AM1.5G. The sphere is far smaller than the wavelength, and a value for a range is a mean over photon energy.", "These are the figures of the magnetic order that is given, and can change much with that order. The plasma energy and colour can be far off if the moments are false.", "The lowest plasmon is taken as the first energy at which ε₁ rises through zero with an ε₂ under 2, or under 5 if that zero is sharp. The strongest peak of energy loss can lie far higher. Over 8 eV ε₁ often grazes zero, so the plasmon can be many eV wide, and another zero could have counted. Its energy hasn't been tested against measurement.", "The remaining notes are on the crystal's structure and ground state.", "r²SCAN can give a metal moments that are too large, or that the real one lacks, and can choose the wrong order."], "structure": {"cell": {"a": 7.64, "c": 4.035}, "sites": [["Sc", "3f", 0.2427, 0, 0], ["Sc", "3g", 0.5995, 0, 0.5], ["Sn", "2c", "1/3", "2/3", 0], ["Si", "1b", 0, 0, 0.5]], "relaxed_in": "r²SCAN", "starting_structure": "a calculated one from the Alexandria database"}, "values": {"unscreened_plasma_energy_of_free_electrons_eV": 1.66, "least_unscreened_plasma_energy_over_polarisations_eV": 1.19, "polarisation_of_plasmon_and_onset": "along c", "lowest_plasmon_eV": 14.45, "interband_onset_eV": null, "reflectance_percent": {"450 nm": 47, "550 nm": 48, "633 nm": 49, "650 nm": 49}, "permittivity_at_633_nm": {"ε1": 4.7, "ε2": 19}, "interband_ε2": {"0.5 eV": 32, "0.75 eV": 22, "1 eV": 17, "1.25 eV": 15, "1.5 eV": 18, "2 eV": 18, "3 eV": 11, "5 eV": 8.6}, "colour_CIELAB": {"L*": 75, "a*": 0, "b*": 2, "C*": 2}, "sunlight_absorbed_by_an_opaque_piece_percent": 53, "daylight_through_a_10_nm_film_percent": 27, "width_of_hyperbolic_range_eV": 0.0, "absorption_of_a_small_sphere_in_water_um2_per_um3": {"400 to 700 nm": 16, "700 to 1350 nm": 4.8}, "mean_interband_ε2_from_800_to_2500_nm": 19}, "ground_state": {"method": "r²SCAN", "program": "dft", "energy_above_hull_meV_per_atom": 5, "magnetic_order": "ferromagnetic"}, "notes_on_the_results": {"notes": ["The free electrons' plasma energy is 1.66 eV (1.2 across c and 2.3 along c). The plasmon is given for light polarised along c, where the crystal conducts best. That polarisation's ε₁ first rises through zero at 0.72 eV, but with an ε₂ of 16 that is too damped to count as a plasmon. The lowest zero that is sharp, or has little loss, is the plasmon at 14.45 eV.", "Up to 8 eV, the mean ε₂ of the transitions between bands has local peaks of 20 at 1.7 eV and 8.8 at 5.1 eV. For light polarised along c, the ε₂ of the transitions between bands is already over 1 at 0.3 eV, the lowest energy that is looked at, so no onset is given. A clear window, in which it stays under 1 just above the plasmon, is looked for only where the plasmon lies under 5 eV.", "At 633 nm, by axis, ε is 3.9 + 21i across c and 6.2 + 13i along c. Depending on the polarisation, it reflects 52% across c and 42% along c, a contrast of 10 points.", "The absorption of a small sphere of it in water has no strong, clear peak between 0.5 and 5 eV, but rises to 46 μm² per μm³ by 5 eV. The sphere's plasmon needs ε₁ near −3.5 and a small ε₂.", "From 3.11 eV to 3.55 eV, ε₁ is negative for one polarisation and positive for another, and that is the widest of several such stretches. But to count as hyperbolic it has to be larger in size than ε₂ in both, and no such range is 0.05 eV wide. Within that stretch it comes nearest at 3.24 eV, where ε is −1.0 + 11i across c and 1.1 + 11i along c."]}, "run_times": {"this_property": ["r²SCAN single point with independent-particle optics (9 atoms, 588 k-points, 141 bands, k·p interpolation between the k-points, spin-polarised): 4.6 min on 4 vCPUs (AMD EPYC)."]}}